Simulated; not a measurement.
{"formula": "V5Cr5Ge6", "space_group": "Cm", "property": "orbital make-up of the electronic states", "method": {"name": "r²SCAN, with Löwdin's projections of the states", "program": "our DFT code", "known_error": "In our tests on 61 crystals, our DFT code and VASP agreed within 0.05 eV on a centre and 1 point on a share nine times in ten, but another choice of orbitals often changes a share by 10 to 60% of itself, and typically moves a centre by 0.1 eV, or by 0.3 for an early metal's d and 0.7 for a metal's p."}, "notes": ["Our DFT code projects the states on free atoms' orbitals, made orthogonal by Löwdin's method, and our own script averages over energy, so counts and shares are approximate.", "A shell's centre is the mean energy of the middle 80% of its filled states, over all its element's atoms, and its marks are the means around their 10% and 90% points. Its count includes its share of the bonds, so a formally empty shell has one too.", "Energies are from the Fermi level, and states are counted down to −17 eV. A shell may have gaps between its marks, so its centre is a mean and needn't be a level. Weight in a distant band can pull a mark far out, and the centre too.", "Densities of states are of both spins, and are converged to about 5%, except beside narrow peaks and in dips. Those at the Fermi level are averaged over about 0.1 eV, so beside a steep edge they take in its tail.", "The rest of the states lies in shells that aren't named, such as most elements' outer s, or in no orbital, as between the atoms. Most metals' empty p shells aren't projected on, so their neighbours' counts and shares take in part of that weight.", "The remaining notes are on the crystal's structure and ground state.", "r²SCAN puts the magnetic metals Cr, Fe and Co too low in energy beside many of their compounds, so one that has been made can seem unstable, most of all where that element is among its competing phases.", "r²SCAN can give a metal moments that are too large, or that the real one lacks, and can choose the wrong order."], "structure": {"cell": {"a": 13.693, "b": 4.845, "c": 9.66, "beta": 134.83}, "sites": [["V", "2a", 0, 0, 0], ["V", "2a", 0.1572, 0, 0.7012], ["V", "2a", 0.5009, 0, 0.5488], ["V", "4b", 0.0801, 0.2507, 0.3499], ["Cr", "2a", 0.3147, 0, 0.1695], ["Cr", "2a", 0.3515, 0, 0.7048], ["Cr", "2a", 0.658, 0, 0.1578], ["Cr", "2a", 0.8112, 0, 0.9986], ["Cr", "2a", 0.8508, 0, 0.5391], ["Ge", "2a", 0.243, 0, 0.3531], ["Ge", "2a", 0.4181, 0, 0.0266], ["Ge", "2a", 0.7392, 0, 0.6716], ["Ge", "2a", 0.919, 0, 0.3501], ["Ge", "4b", 0.0821, 0.25, 0.8545]], "relaxed_in": "r²SCAN", "starting_structure": "a calculated one from the Alexandria database"}, "values": {"filled_shells": {"V 3d": {"electrons_per_atom": 4.0, "centre_eV": -1.84, "lower_mark_eV": -4.4, "upper_mark_eV": -0.4}, "Cr 3d": {"electrons_per_atom": 5.1, "centre_eV": -2.32, "lower_mark_eV": -4.6, "upper_mark_eV": -0.8}, "Ge 4s": {"electrons_per_atom": 1.3, "centre_eV": -9.68, "lower_mark_eV": -11.9, "upper_mark_eV": -5.3}, "Ge 4p": {"electrons_per_atom": 3.1, "centre_eV": -3.93, "lower_mark_eV": -6.9, "upper_mark_eV": -1.7}}, "states_at_the_fermi_level_per_eV_per_atom": 0.51, "mean_states_per_eV_per_atom_in_ranges_from_the_fermi_level": {"−1.5 to 0 eV": 0.72, "−0.3 to 0 eV": 0.52, "0 to 0.3 eV": 0.67, "0 to 1.5 eV": 0.77}, "shares_at_the_fermi_level_percent": {"V 3d": 42, "Cr 3d": 40, "Ge 4p": 11, "Ge 4s": 2, "the rest": 4}, "states_at_the_fermi_level_per_eV_per_atom_of_its_element": {"V 3d": 0.7, "Cr 3d": 0.66, "Ge 4s": 0.032, "Ge 4p": 0.15}}, "ground_state": {"method": "r²SCAN", "program": "our DFT code", "energy_above_hull_meV_per_atom": 6, "magnetic_order": "ferrimagnetic"}, "notes_on_the_results": {"notes": ["Within 1.5 eV of the Fermi level the density of states, per eV and atom and averaged over about 0.1 eV, is highest (1.10) at −1.40 eV. Within 1.5 eV of the Fermi level it is lowest (0.48) at −0.10 eV."]}, "run_times": {"this_property": ["Our DFT code, r²SCAN single point with density of states (16 atoms, 8×8×8 k-mesh, 15×15×15 k-mesh for the density of states, spin-polarised): 28 min on 16 vCPUs (Intel Xeon)."]}}